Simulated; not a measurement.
{"formula": "Ni3Ga", "space_group": "Pm-3m", "property": "magnetic moments under pressure", "method": {"name": "r²SCAN, from cells of slightly less and more volume with the shape and atoms relaxed, at 0 K", "program": "dft", "known_error": "In our tests of r²SCAN on three strongly magnetic metals, the net moment's fall with pressure was within 12% of the measured one in two of them, but three times too small in YFe₂, and in 29 crystals whose d ln m/d ln V was 1 or more, another meta-GGA found no magnetic order in half, and typically differed by a factor of two in the rest."}, "notes": ["The remaining notes are on the crystal's structure and ground state.", "r²SCAN can give a metal moments that are too large, or that the real one lacks, and can choose the wrong order."], "values": {"log_moment_slope_with_log_volume": 1.02, "hydrostatic_bulk_modulus_GPa": 203}, "structure": {"cell": {"a": 3.539}, "sites": [["Ni", "3c", 0, 0.5, 0.5], ["Ga", "1a", 0, 0, 0]], "relaxed_in": "r²SCAN", "starting_structure": "a calculated one from the Materials Project"}, "ground_state": {"method": "r²SCAN", "program": "dft", "energy_above_hull_meV_per_atom": 0, "magnetic_order": "ferromagnetic"}, "notes_on_the_results": {"notes": ["With 2% less and more volume (steps of 0.02 in ln V), and the shape and atoms relaxed, in the same magnetic order, the pressure changes by +4.26 and −3.86 GPa, which is a bulk modulus of 203 GPa.", "The integral of the spin density's size, which is 0.34 μB per atom, changes by −2.03% when squeezed and by +2.05% when stretched, so d ln m/d ln V is 1.02. The net moment changes by −0.012 and +0.012 μB per formula unit."]}, "run_times": {"this_property": ["r²SCAN relaxation in a fixed cell, 3 runs (4 atoms, 4,394 k-points, spin-polarised, 1 step): 12 to 14 s each on 16 vCPUs (AMD EPYC), summing to 39 s."]}}